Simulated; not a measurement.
{"material": "amorphous Nb₀.₈Sn₀.₂O₂.₄ on GaN", "family": "amorphous insulators on GaN and silicon carbide", "design": {"channel": "GaN", "host": "Nb", "guest": "Sn", "share": 0.2, "nitrogen": 0}, "what": "one periodic stack of amorphous Nb₀.₈Sn₀.₂O₂.₄ and GaN(0001), with two interfaces", "formula": "Ga120Nb24Sn6H18N120O81", "method": "Quenched from the melt with the learned potential PET-MAD, and partly relaxed in r²SCAN with the channel's inner planes held. The barriers use this stack's line-up, HSE06 edges for the channel, and dielectric-dependent PBE0 edges for the vibrating glass. The channel is two mirrored halves, whose backs are capped with hydrogen and face each other across a gap.", "check_against_measurements": {"summary": "Barriers for holes were compared with 18 photoemission values from three groups, mostly of simple oxides on GaN. A change of insulator within one group's values was 0.63 eV off, against 1.03 eV for predicting no change, but among the metal oxides alone it was hardly better than predicting no change. Barriers for electrons failed the same check (1.6 eV off, no better than no change), and oxynitrides, the interface's own dipole and the other properties are unchecked.", "properties": {"barrier for holes": {"bar": "missed, with an error in a change of 0.63 eV, where 0.5 was allowed and predicting no change gives 1.03", "least_change_taken_as_resolved": "0.65 eV"}}, "failed": {"barrier for electrons": "an error in a change of 1.63 eV, against a bar of 0.50 and 1.60 for predicting no change"}}, "known_limit": "Against 12 measured cases on GaN and SiC, ten of this method's conduction edges were within about 0.8 eV, as often high as low. MgO's was about 3 eV too low, and that of an oxide of Al and Ti 1.5 eV too high. So a change in the barrier for electrons between insulators was no better than predicting none.", "caveats": ["By our own rule, a cell is partly crystallised if its cations' strongest Bragg peak is over half a perfect crystal's. Glassy ones have 0.15 to 0.4 of it, and some lie between.", "The hybrid's gaps of these glasses can miss those of real films by about 2 eV either way. Silica's is 9.9 eV against a measured 8.9 (Afanas'ev and Stesmans, 2000), and MgO's barriers on GaN are 2.3 eV for holes and 0.1 for electrons, against a measured 1.2 and 2.8 (Supardan and colleagues, 2019)."], "quench_ps": 13.8, "partly_crystallised": false, "strongest_bragg_peak_of_the_cations": 0.35, "barriers_ev": {"electrons": 0.707, "holes": 1.423}, "r2scan_gap_at_one_k_point_ev": 2.427, "largest_force_left_ev_angstrom": 0.099, "structure_from_learned_potential": {"lattice_angstrom": [[9.567, 5.524, 0.0], [-9.567, 5.524, 0.0], [0.0, 0.0, 47.531]], "sites_fractional": [["Ga", 0.9957, 0.5012, 0.5885], ["Ga", 0.1652, 0.8355, 0.5912], ["Ga", 0.0003, 0.0009, 0.5907], ["Ga", 0.1668, 0.3376, 0.5925], ["Ga", 0.3352, 0.669, 0.5898], ["Ga", 0.3331, 0.1689, 0.5887], ["Ga", 0.5011, 0.5012, 0.5897], ["Ga", 0.6681, 0.8368, 0.5896], ["Ga", 0.4993, 0.9987, 0.5912], ["Ga", 0.6648, 0.3313, 0.5886], ["Ga", 0.8339, 0.667, 0.5901], ["Ga", 0.8312, 0.1676, 0.5904], ["N", 0.1666, 0.6685, 0.5775], ["N", 0.3338, 0.0009, 0.5774], ["N", 0.1649, 0.1703, 0.5776], ["N", 0.3331, 0.5004, 0.5774], ["N", 0.5012, 0.8351, 0.5762], ["N", 0.5, 0.3353, 0.5756], ["N", 0.6672, 0.669, 0.5768], ["N", 0.8352, 0.003, 0.5768], ["N", 0.6648, 0.1645, 0.5763], ["N", 0.8284, 0.4999, 0.5754], ["N", 0.9992, 0.8346, 0.5765], ["N", 0.9997, 0.3346, 0.5775], ["Ga", 0.167, 0.6675, 0.536], ["Ga", 0.3337, 0.9999, 0.536], ["Ga", 0.1659, 0.1674, 0.5362], ["Ga", 0.3331, 0.4996, 0.5361], ["Ga", 0.5005, 0.834, 0.5356], ["Ga", 0.5003, 0.3339, 0.5352], ["Ga", 0.667, 0.667, 0.5358], ["Ga", 0.8338, 0.0004, 0.5358], ["Ga", 0.6663, 0.1659, 0.5356], ["Ga", 0.8322, 0.5001, 0.535], ["Ga", 0.9999, 0.8336, 0.5358], ["Ga", 0.0001, 0.333, 0.5361], ["N", 0.0, 0.5, 0.5222], ["N", 0.1667, 0.8333, 0.5222], ["N", 0.0, 0.0, 0.5222], ["N", 0.1667, 0.3333, 0.5222], ["N", 0.3333, 0.6667, 0.5222], ["N", 0.3333, 0.1667, 0.5222], ["N", 0.5, 0.5, 0.5222], ["N", 0.6667, 0.8333, 0.5222], ["N", 0.5, 0.0, 0.5222], ["N", 0.6667, 0.3333, 0.5222], ["N", 0.8333, 0.6667, 0.5222], ["N", 0.8333, 0.1667, 0.5222], ["Ga", 0.0, 0.5, 0.481], ["Ga", 0.1667, 0.8333, 0.481], ["Ga", 0.0, 0.0, 0.481], ["Ga", 0.1667, 0.3333, 0.481], ["Ga", 0.3333, 0.6667, 0.481], ["Ga", 0.3333, 0.1667, 0.481], ["Ga", 0.5, 0.5, 0.481], ["Ga", 0.6667, 0.8333, 0.481], ["Ga", 0.5, 0.0, 0.481], ["Ga", 0.6667, 0.3333, 0.481], ["Ga", 0.8333, 0.6667, 0.481], ["Ga", 0.8333, 0.1667, 0.481], ["N", 0.1667, 0.6667, 0.4676], ["N", 0.3333, 1.0, 0.4676], ["N", 0.1667, 0.1667, 0.4676], ["N", 0.3333, 0.5, 0.4676], ["N", 0.5, 0.8333, 0.4676], ["N", 0.5, 0.3333, 0.4676], ["N", 0.6667, 0.6667, 0.4676], ["N", 0.8333, 1.0, 0.4676], ["N", 0.6667, 0.1667, 0.4676], ["N", 0.8333, 0.5, 0.4676], ["N", 0.0, 0.8333, 0.4676], ["N", 1.0, 0.3333, 0.4676], ["Ga", 0.1667, 0.6667, 0.4264], ["Ga", 0.3333, 1.0, 0.4264], ["Ga", 0.1667, 0.1667, 0.4264], ["Ga", 0.3333, 0.5, 0.4264], ["Ga", 0.5, 0.8333, 0.4264], ["Ga", 0.5, 0.3333, 0.4264], ["Ga", 0.6667, 0.6667, 0.4264], ["Ga", 0.8333, 1.0, 0.4264], ["Ga", 0.6667, 0.1667, 0.4264], ["Ga", 0.8333, 0.5, 0.4264], ["Ga", 0.0, 0.8333, 0.4264], ["Ga", 1.0, 0.3333, 0.4264], ["N", 0.0, 0.5, 0.4129], ["N", 0.1667, 0.8333, 0.4129], ["N", 0.0, 0.0, 0.4129], ["N", 0.1667, 0.3333, 0.4129], ["N", 0.3333, 0.6667, 0.4129], ["N", 0.3333, 0.1667, 0.4129], ["N", 0.5, 0.5, 0.4129], ["N", 0.6667, 0.8333, 0.4129], ["N", 0.5, 0.0, 0.4129], ["N", 0.6667, 0.3333, 0.4129], ["N", 0.8333, 0.6667, 0.4129], ["N", 0.8333, 0.1667, 0.4129], ["Ga", 0.0, 0.5, 0.3717], ["Ga", 0.1667, 0.8333, 0.3717], ["Ga", 0.0, 0.0, 0.3717], ["Ga", 0.1667, 0.3333, 0.3717], ["Ga", 0.3333, 0.6667, 0.3717], ["Ga", 0.3333, 0.1667, 0.3717], ["Ga", 0.5, 0.5, 0.3717], ["Ga", 0.6667, 0.8333, 0.3717], ["Ga", 0.5, 0.0, 0.3717], ["Ga", 0.6667, 0.3333, 0.3717], ["Ga", 0.8333, 0.6667, 0.3717], ["Ga", 0.8333, 0.1667, 0.3717], ["N", 0.1667, 0.6667, 0.3583], ["N", 0.3333, 1.0, 0.3583], ["N", 0.1667, 0.1667, 0.3583], ["N", 0.3333, 0.5, 0.3583], ["N", 0.5, 0.8333, 0.3583], ["N", 0.5, 0.3333, 0.3583], ["N", 0.6667, 0.6667, 0.3583], ["N", 0.8333, 1.0, 0.3583], ["N", 0.6667, 0.1667, 0.3583], ["N", 0.8333, 0.5, 0.3583], ["N", 0.0, 0.8333, 0.3583], ["N", 1.0, 0.3333, 0.3583], ["H", 0.3333, 1.0, 0.3368], ["H", 0.1667, 0.1667, 0.3368], ["H", 0.3333, 0.5, 0.3368], ["H", 0.5, 0.8333, 0.3368], ["H", 0.6667, 0.6667, 0.3368], ["H", 0.6667, 0.1667, 0.3368], ["H", 0.8333, 0.5, 0.3368], ["H", 0.0, 0.8333, 0.3368], ["H", 1.0, 0.3333, 0.3368], ["Ga", 0.0007, 0.5024, 0.9998], ["Ga", 0.1625, 0.8327, 0.9994], ["Ga", 0.9983, 0.001, 0.0008], ["Ga", 0.1666, 0.3339, 0.0012], ["Ga", 0.336, 0.6698, 0.0005], ["Ga", 0.3303, 0.1668, 0.9996], ["Ga", 0.5022, 0.5033, 0.9995], ["Ga", 0.6661, 0.8375, 0.0015], ["Ga", 0.4981, 0.0008, 0.9996], ["Ga", 0.6646, 0.3347, 0.9994], ["Ga", 0.8311, 0.67, 0.0008], ["Ga", 0.8325, 0.1672, 0.0009], ["N", 0.1675, 0.6688, 0.0128], ["N", 0.3302, 0.9995, 0.0129], ["N", 0.1658, 0.1666, 0.0143], ["N", 0.3348, 0.5018, 0.0131], ["N", 0.4996, 0.837, 0.0145], ["N", 0.4976, 0.334, 0.0127], ["N", 0.6648, 0.6697, 0.0141], ["N", 0.8336, 0.0028, 0.0145], ["N", 0.6649, 0.1673, 0.0133], ["N", 0.8324, 0.5027, 0.0133], ["N", 0.9996, 0.8348, 0.0139], ["N", 0.9997, 0.3348, 0.0137], ["Ga", 0.1669, 0.6672, 0.0542], ["Ga", 0.3329, 0.9999, 0.0541], ["Ga", 0.1668, 0.1664, 0.0548], ["Ga", 0.3341, 0.5004, 0.0544], ["Ga", 0.5001, 0.8342, 0.0549], ["Ga", 0.4997, 0.3333, 0.0541], ["Ga", 0.6664, 0.667, 0.0548], ["Ga", 0.8336, 0.0005, 0.055], ["Ga", 0.6662, 0.1665, 0.0544], ["Ga", 0.8332, 0.5002, 0.0543], ["Ga", 0.0003, 0.8336, 0.0547], ["Ga", 1.0, 0.3335, 0.0546], ["N", 0.0, 0.5, 0.0681], ["N", 0.1667, 0.8333, 0.0681], ["N", 0.0, 0.0, 0.0681], ["N", 0.1667, 0.3333, 0.0681], ["N", 0.3333, 0.6667, 0.0681], ["N", 0.3333, 0.1667, 0.0681], ["N", 0.5, 0.5, 0.0681], ["N", 0.6667, 0.8333, 0.0681], ["N", 0.5, 0.0, 0.0681], ["N", 0.6667, 0.3333, 0.0681], ["N", 0.8333, 0.6667, 0.0681], ["N", 0.8333, 0.1667, 0.0681], ["Ga", 0.0, 0.5, 0.1093], ["Ga", 0.1667, 0.8333, 0.1093], ["Ga", 0.0, 0.0, 0.1093], ["Ga", 0.1667, 0.3333, 0.1093], ["Ga", 0.3333, 0.6667, 0.1093], ["Ga", 0.3333, 0.1667, 0.1093], ["Ga", 0.5, 0.5, 0.1093], ["Ga", 0.6667, 0.8333, 0.1093], ["Ga", 0.5, 0.0, 0.1093], ["Ga", 0.6667, 0.3333, 0.1093], ["Ga", 0.8333, 0.6667, 0.1093], ["Ga", 0.8333, 0.1667, 0.1093], ["N", 0.1667, 0.6667, 0.1228], ["N", 0.3333, 1.0, 0.1228], ["N", 0.1667, 0.1667, 0.1228], ["N", 0.3333, 0.5, 0.1228], ["N", 0.5, 0.8333, 0.1228], ["N", 0.5, 0.3333, 0.1228], ["N", 0.6667, 0.6667, 0.1228], ["N", 0.8333, 1.0, 0.1228], ["N", 0.6667, 0.1667, 0.1228], ["N", 0.8333, 0.5, 0.1228], ["N", 0.0, 0.8333, 0.1228], ["N", 1.0, 0.3333, 0.1228], ["Ga", 0.1667, 0.6667, 0.1639], ["Ga", 0.3333, 1.0, 0.1639], ["Ga", 0.1667, 0.1667, 0.1639], ["Ga", 0.3333, 0.5, 0.1639], ["Ga", 0.5, 0.8333, 0.1639], ["Ga", 0.5, 0.3333, 0.1639], ["Ga", 0.6667, 0.6667, 0.1639], ["Ga", 0.8333, 1.0, 0.1639], ["Ga", 0.6667, 0.1667, 0.1639], ["Ga", 0.8333, 0.5, 0.1639], ["Ga", 0.0, 0.8333, 0.1639], ["Ga", 1.0, 0.3333, 0.1639], ["N", 0.0, 0.5, 0.1774], ["N", 0.1667, 0.8333, 0.1774], ["N", 0.0, 0.0, 0.1774], ["N", 0.1667, 0.3333, 0.1774], ["N", 0.3333, 0.6667, 0.1774], ["N", 0.3333, 0.1667, 0.1774], ["N", 0.5, 0.5, 0.1774], ["N", 0.6667, 0.8333, 0.1774], ["N", 0.5, 0.0, 0.1774], ["N", 0.6667, 0.3333, 0.1774], ["N", 0.8333, 0.6667, 0.1774], ["N", 0.8333, 0.1667, 0.1774], ["Ga", 0.0, 0.5, 0.2186], ["Ga", 0.1667, 0.8333, 0.2186], ["Ga", 0.0, 0.0, 0.2186], ["Ga", 0.1667, 0.3333, 0.2186], ["Ga", 0.3333, 0.6667, 0.2186], ["Ga", 0.3333, 0.1667, 0.2186], ["Ga", 0.5, 0.5, 0.2186], ["Ga", 0.6667, 0.8333, 0.2186], ["Ga", 0.5, 0.0, 0.2186], ["Ga", 0.6667, 0.3333, 0.2186], ["Ga", 0.8333, 0.6667, 0.2186], ["Ga", 0.8333, 0.1667, 0.2186], ["N", 0.1667, 0.6667, 0.232], ["N", 0.3333, 1.0, 0.232], ["N", 0.1667, 0.1667, 0.232], ["N", 0.3333, 0.5, 0.232], ["N", 0.5, 0.8333, 0.232], ["N", 0.5, 0.3333, 0.232], ["N", 0.6667, 0.6667, 0.232], ["N", 0.8333, 1.0, 0.232], ["N", 0.6667, 0.1667, 0.232], ["N", 0.8333, 0.5, 0.232], ["N", 0.0, 0.8333, 0.232], ["N", 1.0, 0.3333, 0.232], ["H", 0.3333, 1.0, 0.2535], ["H", 0.1667, 0.1667, 0.2535], ["H", 0.3333, 0.5, 0.2535], ["H", 0.5, 0.8333, 0.2535], ["H", 0.6667, 0.6667, 0.2535], ["H", 0.6667, 0.1667, 0.2535], ["H", 0.8333, 0.5, 0.2535], ["H", 0.0, 0.8333, 0.2535], ["H", 1.0, 0.3333, 0.2535], ["O", 0.984, 0.1478, 0.9185], ["O", 0.1386, 0.9973, 0.9228], ["O", 0.6606, 0.002, 0.6723], ["O", 0.9896, 0.1876, 0.676], ["Sn", 0.8366, 0.344, 0.9445], ["O", 0.5261, 0.4997, 0.6287], ["O", 0.5517, 0.7126, 0.8443], ["O", 0.8321, 0.7094, 0.963], ["Nb", 0.4876, 0.8205, 0.9357], ["Nb", 0.4856, 0.3235, 0.6511], ["Sn", 0.5851, 0.8482, 0.7646], ["O", 0.865, 0.8555, 0.8498], ["O", 0.8449, 0.847, 0.6716], ["Nb", 0.7168, 0.7761, 0.8241], ["Nb", 0.5495, 0.1637, 0.7694], ["O", 0.6538, 0.37, 0.7716], ["O", 0.2895, 0.247, 0.7443], ["O", 0.3604, 0.8502, 0.9163], ["O", 0.3494, 0.2091, 0.6266], ["O", 0.851, 0.6209, 0.7528], ["O", 0.5379, 0.699, 0.6727], ["O", 0.1802, 0.3162, 0.9631], ["O", 0.1217, 0.8356, 0.832], ["O", 0.5584, 0.9862, 0.8549], ["Nb", 0.3305, 0.3054, 0.81], ["O", 0.3999, 0.1228, 0.9027], ["O", 0.8568, 0.6063, 0.8617], ["O", 0.3506, 0.3136, 0.8487], ["O", 0.4438, 0.199, 0.8043], ["O", 0.6684, 0.9873, 0.9168], ["O", 0.987, 0.0086, 0.9621], ["O", 0.4283, 0.7276, 0.7921], ["Nb", 0.6494, 0.1586, 0.6558], ["O", 0.9935, 0.9985, 0.6298], ["O", 0.4775, 0.4538, 0.7906], ["O", 0.2522, 0.64, 0.8306], ["O", 0.8334, 0.6097, 0.919], ["O", 0.8332, 0.1711, 0.961], ["O", 0.1696, 0.3709, 0.6312], ["Nb", 0.4755, 0.8117, 0.656], ["O", 0.6158, 0.0403, 0.7598], ["O", 0.1411, 0.688, 0.7285], ["Nb", 0.8198, 0.0066, 0.9353], ["Nb", 0.2911, 0.6523, 0.7174], ["O", 0.4631, 0.7821, 0.7301], ["O", 0.2595, 0.4883, 0.6974], ["O", 0.3509, 0.026, 0.7673], ["O", 0.153, 0.8576, 0.6288], ["O", 0.0569, 0.7795, 0.8972], ["O", 0.7348, 0.641, 0.8055], ["O", 0.6778, 0.8389, 0.6289], ["O", 0.3772, 0.3251, 0.6811], ["O", 0.2106, 0.388, 0.8041], ["O", 0.0019, 0.4965, 0.9614], ["Nb", 0.2326, 0.5602, 0.7935], ["O", 0.347, 0.0731, 0.8473], ["O", 0.9484, 0.5011, 0.6253], ["O", 0.4027, 0.9426, 0.8129], ["Nb", 0.6506, 0.5433, 0.7672], ["O", 0.6708, 0.873, 0.9633], ["Nb", 0.0078, 0.8137, 0.861], ["Sn", 0.8444, 0.016, 0.6533], ["O", 0.3755, 0.6941, 0.9628], ["O", 0.9759, 0.6832, 0.676], ["O", 0.2587, 0.5559, 0.7538], ["O", 0.262, 0.2714, 0.906], ["O", 0.3643, 0.6935, 0.6278], ["O", 0.8375, 0.6689, 0.6292], ["Nb", 0.4227, 0.2948, 0.7202], ["O", 0.6335, 0.3056, 0.8604], ["O", 0.3051, 0.1455, 0.9607], ["O", 0.1102, 0.0183, 0.8697], ["O", 0.547, 0.6991, 0.9183], ["O", 0.7834, 0.3185, 0.6741], ["Nb", 0.0398, 0.8689, 0.6571], ["O", 0.8328, 0.8436, 0.92], ["O", 0.8107, 0.1527, 0.6291], ["O", 0.6701, 0.331, 0.9611], ["Nb", 0.2903, 0.1555, 0.8772], ["O", 0.1848, 0.1149, 0.8047], ["Sn", 0.6817, 0.6707, 0.6527], ["O", 0.6598, 0.18, 0.8072], ["Nb", 0.1217, 0.3729, 0.6688], ["O", 0.0379, 0.4752, 0.6722], ["O", 0.4735, 0.9838, 0.9609], ["O", 0.5532, 0.4746, 0.7318], ["Nb", 0.7416, 0.4611, 0.8855], ["O", 0.1391, 0.8313, 0.9596], ["Nb", 0.2596, 0.9911, 0.8028], ["Sn", 0.3243, 0.9963, 0.9368], ["O", 0.5035, 0.1755, 0.6714], ["O", 0.152, 0.9885, 0.6811], ["Nb", 0.9839, 0.8049, 0.9331], ["O", 0.0638, 0.5681, 0.7852], ["O", 0.6411, 0.2982, 0.6272], ["O", 0.5218, 0.2028, 0.7308], ["O", 0.6811, 0.4925, 0.6683], ["Nb", 0.6602, 0.6247, 0.9316], ["Nb", 0.156, 0.1812, 0.9374], ["Nb", 0.5483, 0.1351, 0.8378], ["O", 0.5102, 0.9869, 0.6302], ["Nb", 0.0342, 0.6829, 0.76], ["O", 0.5958, 0.4831, 0.9022], ["Nb", 0.8731, 0.5109, 0.6586], ["Sn", 0.441, 0.806, 0.8336], ["O", 0.8207, 0.3654, 0.9041], ["O", 0.7083, 0.905, 0.8009], ["O", 0.5489, 0.5272, 0.9613], ["O", 0.1029, 0.8487, 0.7784], ["O", 0.3381, 0.7736, 0.6823], ["O", 0.6512, 0.7141, 0.7586]]}, "structure_after_r2scan": {"lattice_angstrom": [[9.567, 5.524, 0.0], [-9.567, 5.524, 0.0], [0.0, 0.0, 47.531]], "sites_fractional": [["Ga", 0.9964, 0.4998, 0.5882], ["Ga", 0.1651, 0.834, 0.5911], ["Ga", 0.0003, 0.9984, 0.5907], ["Ga", 0.1664, 0.3361, 0.5922], ["Ga", 0.3353, 0.6674, 0.5896], ["Ga", 0.334, 0.1686, 0.5897], ["Ga", 0.5008, 0.4982, 0.5906], ["Ga", 0.6679, 0.8342, 0.5895], ["Ga", 0.4998, 0.9969, 0.5911], ["Ga", 0.6658, 0.3306, 0.5894], ["Ga", 0.8335, 0.6644, 0.59], ["Ga", 0.832, 0.1658, 0.5902], ["N", 0.1672, 0.6676, 0.5774], ["N", 0.3341, 0.0004, 0.5778], ["N", 0.1657, 0.1686, 0.5779], ["N", 0.3339, 0.4989, 0.5776], ["N", 0.5016, 0.8337, 0.5762], ["N", 0.5011, 0.3337, 0.5761], ["N", 0.6664, 0.6662, 0.5771], ["N", 0.8352, 0.0009, 0.5768], ["N", 0.6652, 0.1638, 0.5767], ["N", 0.8288, 0.498, 0.5754], ["N", 0.9989, 0.8324, 0.5765], ["N", 0.9998, 0.3329, 0.5773], ["Ga", 0.167, 0.6675, 0.5359], ["Ga", 0.3338, 0.0001, 0.5362], ["Ga", 0.1663, 0.1672, 0.5363], ["Ga", 0.3334, 0.4995, 0.5362], ["Ga", 0.5006, 0.8339, 0.5355], ["Ga", 0.5005, 0.3338, 0.5355], ["Ga", 0.6667, 0.6664, 0.5359], ["Ga", 0.8338, 0.0002, 0.5358], ["Ga", 0.6663, 0.166, 0.5358], ["Ga", 0.8321, 0.4998, 0.5351], ["Ga", 0.9997, 0.8332, 0.5358], ["Ga", 0.0002, 0.3328, 0.5359], ["N", 0.0, 0.5, 0.5222], ["N", 0.1667, 0.8333, 0.5222], ["N", 0.0, 0.0, 0.5222], ["N", 0.1667, 0.3333, 0.5222], ["N", 0.3333, 0.6667, 0.5222], ["N", 0.3333, 0.1667, 0.5222], ["N", 0.5, 0.5, 0.5222], ["N", 0.6667, 0.8333, 0.5222], ["N", 0.5, 0.0, 0.5222], ["N", 0.6667, 0.3333, 0.5222], ["N", 0.8333, 0.6667, 0.5222], ["N", 0.8333, 0.1667, 0.5222], ["Ga", 0.0, 0.5, 0.481], ["Ga", 0.1667, 0.8333, 0.481], ["Ga", 0.0, 0.0, 0.481], ["Ga", 0.1667, 0.3333, 0.481], ["Ga", 0.3333, 0.6667, 0.481], ["Ga", 0.3333, 0.1667, 0.481], ["Ga", 0.5, 0.5, 0.481], ["Ga", 0.6667, 0.8333, 0.481], ["Ga", 0.5, 0.0, 0.481], ["Ga", 0.6667, 0.3333, 0.481], ["Ga", 0.8333, 0.6667, 0.481], ["Ga", 0.8333, 0.1667, 0.481], ["N", 0.1667, 0.6667, 0.4676], ["N", 0.3333, 1.0, 0.4676], ["N", 0.1667, 0.1667, 0.4676], ["N", 0.3333, 0.5, 0.4676], ["N", 0.5, 0.8333, 0.4676], ["N", 0.5, 0.3333, 0.4676], ["N", 0.6667, 0.6667, 0.4676], ["N", 0.8333, 1.0, 0.4676], ["N", 0.6667, 0.1667, 0.4676], ["N", 0.8333, 0.5, 0.4676], ["N", 0.0, 0.8333, 0.4676], ["N", 1.0, 0.3333, 0.4676], ["Ga", 0.1667, 0.6667, 0.4264], ["Ga", 0.3333, 1.0, 0.4264], ["Ga", 0.1667, 0.1667, 0.4264], ["Ga", 0.3333, 0.5, 0.4264], ["Ga", 0.5, 0.8333, 0.4264], ["Ga", 0.5, 0.3333, 0.4264], ["Ga", 0.6667, 0.6667, 0.4264], ["Ga", 0.8333, 1.0, 0.4264], ["Ga", 0.6667, 0.1667, 0.4264], ["Ga", 0.8333, 0.5, 0.4264], ["Ga", 0.0, 0.8333, 0.4264], ["Ga", 1.0, 0.3333, 0.4264], ["N", 0.0, 0.5, 0.4129], ["N", 0.1667, 0.8333, 0.4129], ["N", 0.0, 0.0, 0.4129], ["N", 0.1667, 0.3333, 0.4129], ["N", 0.3333, 0.6667, 0.4129], ["N", 0.3333, 0.1667, 0.4129], ["N", 0.5, 0.5, 0.4129], ["N", 0.6667, 0.8333, 0.4129], ["N", 0.5, 0.0, 0.4129], ["N", 0.6667, 0.3333, 0.4129], ["N", 0.8333, 0.6667, 0.4129], ["N", 0.8333, 0.1667, 0.4129], ["Ga", 0.0, 0.5, 0.3717], ["Ga", 0.1667, 0.8333, 0.3717], ["Ga", 0.0, 0.0, 0.3717], ["Ga", 0.1667, 0.3333, 0.3717], ["Ga", 0.3333, 0.6667, 0.3717], ["Ga", 0.3333, 0.1667, 0.3717], ["Ga", 0.5, 0.5, 0.3717], ["Ga", 0.6667, 0.8333, 0.3717], ["Ga", 0.5, 0.0, 0.3717], ["Ga", 0.6667, 0.3333, 0.3717], ["Ga", 0.8333, 0.6667, 0.3717], ["Ga", 0.8333, 0.1667, 0.3717], ["N", 0.1667, 0.6667, 0.3583], ["N", 0.3333, 1.0, 0.3583], ["N", 0.1667, 0.1667, 0.3583], ["N", 0.3333, 0.5, 0.3583], ["N", 0.5, 0.8333, 0.3583], ["N", 0.5, 0.3333, 0.3583], ["N", 0.6667, 0.6667, 0.3583], ["N", 0.8333, 1.0, 0.3583], ["N", 0.6667, 0.1667, 0.3583], ["N", 0.8333, 0.5, 0.3583], ["N", 0.0, 0.8333, 0.3583], ["N", 1.0, 0.3333, 0.3583], ["H", 0.3333, 1.0, 0.3368], ["H", 0.1667, 0.1667, 0.3368], ["H", 0.3333, 0.5, 0.3368], ["H", 0.5, 0.8333, 0.3368], ["H", 0.6667, 0.6667, 0.3368], ["H", 0.6667, 0.1667, 0.3368], ["H", 0.8333, 0.5, 0.3368], ["H", 0.0, 0.8333, 0.3368], ["H", 1.0, 0.3333, 0.3368], ["Ga", 0.0022, 0.5011, 0.9997], ["Ga", 0.1641, 0.8311, 0.9997], ["Ga", 0.9997, 0.0009, 0.0011], ["Ga", 0.1687, 0.3321, 0.0001], ["Ga", 0.3377, 0.6682, 0.0004], ["Ga", 0.3314, 0.1644, 0.9992], ["Ga", 0.504, 0.5017, 0.9991], ["Ga", 0.6669, 0.8362, 0.0016], ["Ga", 0.4994, 0.9992, 0.9996], ["Ga", 0.6663, 0.3332, 0.9992], ["Ga", 0.8327, 0.6684, 0.001], ["Ga", 0.8339, 0.1652, 0.0005], ["N", 0.1692, 0.6672, 0.0128], ["N", 0.3317, 0.9983, 0.0129], ["N", 0.168, 0.1661, 0.014], ["N", 0.3362, 0.4997, 0.0127], ["N", 0.5007, 0.8356, 0.0145], ["N", 0.4989, 0.3322, 0.0124], ["N", 0.6662, 0.6684, 0.0139], ["N", 0.8343, 0.0016, 0.0145], ["N", 0.6667, 0.1659, 0.0131], ["N", 0.8338, 0.5012, 0.0133], ["N", 0.0009, 0.8342, 0.0138], ["N", 0.0019, 0.333, 0.0132], ["Ga", 0.1671, 0.6669, 0.0543], ["Ga", 0.3332, 0.9998, 0.0542], ["Ga", 0.1672, 0.1667, 0.0547], ["Ga", 0.334, 0.4999, 0.0542], ["Ga", 0.5001, 0.8341, 0.0549], ["Ga", 0.4998, 0.3331, 0.0539], ["Ga", 0.6664, 0.6668, 0.0548], ["Ga", 0.8336, 0.0005, 0.0551], ["Ga", 0.6664, 0.1664, 0.0543], ["Ga", 0.8333, 0.5, 0.0543], ["Ga", 0.0004, 0.8336, 0.0547], ["Ga", 0.0004, 0.3332, 0.0544], ["N", 0.0, 0.5, 0.0681], ["N", 0.1667, 0.8333, 0.0681], ["N", 0.0, 0.0, 0.0681], ["N", 0.1667, 0.3333, 0.0681], ["N", 0.3333, 0.6667, 0.0681], ["N", 0.3333, 0.1667, 0.0681], ["N", 0.5, 0.5, 0.0681], ["N", 0.6667, 0.8333, 0.0681], ["N", 0.5, 0.0, 0.0681], ["N", 0.6667, 0.3333, 0.0681], ["N", 0.8333, 0.6667, 0.0681], ["N", 0.8333, 0.1667, 0.0681], ["Ga", 0.0, 0.5, 0.1093], ["Ga", 0.1667, 0.8333, 0.1093], ["Ga", 0.0, 0.0, 0.1093], ["Ga", 0.1667, 0.3333, 0.1093], ["Ga", 0.3333, 0.6667, 0.1093], ["Ga", 0.3333, 0.1667, 0.1093], ["Ga", 0.5, 0.5, 0.1093], ["Ga", 0.6667, 0.8333, 0.1093], ["Ga", 0.5, 0.0, 0.1093], ["Ga", 0.6667, 0.3333, 0.1093], ["Ga", 0.8333, 0.6667, 0.1093], ["Ga", 0.8333, 0.1667, 0.1093], ["N", 0.1667, 0.6667, 0.1228], ["N", 0.3333, 1.0, 0.1228], ["N", 0.1667, 0.1667, 0.1228], ["N", 0.3333, 0.5, 0.1228], ["N", 0.5, 0.8333, 0.1228], ["N", 0.5, 0.3333, 0.1228], ["N", 0.6667, 0.6667, 0.1228], ["N", 0.8333, 1.0, 0.1228], ["N", 0.6667, 0.1667, 0.1228], ["N", 0.8333, 0.5, 0.1228], ["N", 0.0, 0.8333, 0.1228], ["N", 1.0, 0.3333, 0.1228], ["Ga", 0.1667, 0.6667, 0.1639], ["Ga", 0.3333, 1.0, 0.1639], ["Ga", 0.1667, 0.1667, 0.1639], ["Ga", 0.3333, 0.5, 0.1639], ["Ga", 0.5, 0.8333, 0.1639], ["Ga", 0.5, 0.3333, 0.1639], ["Ga", 0.6667, 0.6667, 0.1639], ["Ga", 0.8333, 1.0, 0.1639], ["Ga", 0.6667, 0.1667, 0.1639], ["Ga", 0.8333, 0.5, 0.1639], ["Ga", 0.0, 0.8333, 0.1639], ["Ga", 1.0, 0.3333, 0.1639], ["N", 0.0, 0.5, 0.1774], ["N", 0.1667, 0.8333, 0.1774], ["N", 0.0, 0.0, 0.1774], ["N", 0.1667, 0.3333, 0.1774], ["N", 0.3333, 0.6667, 0.1774], ["N", 0.3333, 0.1667, 0.1774], ["N", 0.5, 0.5, 0.1774], ["N", 0.6667, 0.8333, 0.1774], ["N", 0.5, 0.0, 0.1774], ["N", 0.6667, 0.3333, 0.1774], ["N", 0.8333, 0.6667, 0.1774], ["N", 0.8333, 0.1667, 0.1774], ["Ga", 0.0, 0.5, 0.2186], ["Ga", 0.1667, 0.8333, 0.2186], ["Ga", 0.0, 0.0, 0.2186], ["Ga", 0.1667, 0.3333, 0.2186], ["Ga", 0.3333, 0.6667, 0.2186], ["Ga", 0.3333, 0.1667, 0.2186], ["Ga", 0.5, 0.5, 0.2186], ["Ga", 0.6667, 0.8333, 0.2186], ["Ga", 0.5, 0.0, 0.2186], ["Ga", 0.6667, 0.3333, 0.2186], ["Ga", 0.8333, 0.6667, 0.2186], ["Ga", 0.8333, 0.1667, 0.2186], ["N", 0.1667, 0.6667, 0.232], ["N", 0.3333, 1.0, 0.232], ["N", 0.1667, 0.1667, 0.232], ["N", 0.3333, 0.5, 0.232], ["N", 0.5, 0.8333, 0.232], ["N", 0.5, 0.3333, 0.232], ["N", 0.6667, 0.6667, 0.232], ["N", 0.8333, 1.0, 0.232], ["N", 0.6667, 0.1667, 0.232], ["N", 0.8333, 0.5, 0.232], ["N", 0.0, 0.8333, 0.232], ["N", 1.0, 0.3333, 0.232], ["H", 0.3333, 1.0, 0.2535], ["H", 0.1667, 0.1667, 0.2535], ["H", 0.3333, 0.5, 0.2535], ["H", 0.5, 0.8333, 0.2535], ["H", 0.6667, 0.6667, 0.2535], ["H", 0.6667, 0.1667, 0.2535], ["H", 0.8333, 0.5, 0.2535], ["H", 0.0, 0.8333, 0.2535], ["H", 1.0, 0.3333, 0.2535], ["O", 0.9878, 0.1392, 0.9174], ["O", 0.1351, 0.9837, 0.9236], ["O", 0.6651, 0.9968, 0.6721], ["O", 0.9885, 0.1784, 0.6758], ["Sn", 0.8397, 0.3403, 0.9446], ["O", 0.522, 0.493, 0.6297], ["O", 0.5895, 0.7099, 0.8422], ["O", 0.8356, 0.6987, 0.9627], ["Nb", 0.4941, 0.8135, 0.9359], ["Nb", 0.4859, 0.3164, 0.6538], ["Sn", 0.6099, 0.8308, 0.7627], ["O", 0.9001, 0.8496, 0.8462], ["O", 0.8425, 0.8389, 0.6715], ["Nb", 0.7515, 0.7676, 0.8212], ["Nb", 0.5642, 0.141, 0.7701], ["O", 0.6694, 0.3441, 0.7689], ["O", 0.3187, 0.2467, 0.7569], ["O", 0.3656, 0.8433, 0.9168], ["O", 0.355, 0.2082, 0.6276], ["O", 0.871, 0.5953, 0.752], ["O", 0.536, 0.6923, 0.6723], ["O", 0.1858, 0.3112, 0.9619], ["O", 0.1519, 0.8124, 0.834], ["O", 0.5861, 0.976, 0.8543], ["Nb", 0.3448, 0.2845, 0.8043], ["O", 0.4095, 0.1153, 0.9027], ["O", 0.8702, 0.5968, 0.8614], ["O", 0.3609, 0.2913, 0.844], ["O", 0.4625, 0.1773, 0.8038], ["O", 0.6732, 0.9786, 0.9169], ["O", 0.9883, 0.013, 0.9627], ["O", 0.4579, 0.7178, 0.7909], ["Nb", 0.6555, 0.1543, 0.6559], ["O", 0.991, 0.9897, 0.6298], ["O", 0.5082, 0.4426, 0.7911], ["O", 0.2867, 0.6265, 0.8298], ["O", 0.8397, 0.5991, 0.9187], ["O", 0.8368, 0.1676, 0.9604], ["O", 0.1664, 0.3634, 0.6309], ["Nb", 0.4771, 0.8083, 0.6554], ["O", 0.6321, 0.0216, 0.7585], ["O", 0.1669, 0.6813, 0.7296], ["Nb", 0.8267, 0.0009, 0.9354], ["Nb", 0.3142, 0.6458, 0.7166], ["O", 0.4931, 0.7695, 0.7278], ["O", 0.2635, 0.4786, 0.6961], ["O", 0.3631, 0.9993, 0.7675], ["O", 0.1505, 0.8505, 0.6289], ["O", 0.0695, 0.766, 0.8982], ["O", 0.766, 0.6274, 0.8036], ["O", 0.6767, 0.8333, 0.6289], ["O", 0.3791, 0.3043, 0.6855], ["O", 0.229, 0.3708, 0.8014], ["O", 0.0031, 0.4952, 0.9613], ["Nb", 0.2595, 0.5477, 0.7927], ["O", 0.3708, 0.0571, 0.8475], ["O", 0.9515, 0.4956, 0.6251], ["O", 0.4338, 0.9321, 0.8122], ["Nb", 0.6754, 0.5267, 0.7668], ["O", 0.6728, 0.8689, 0.9634], ["Nb", 0.0322, 0.7998, 0.8611], ["Sn", 0.8456, 0.0093, 0.6531], ["O", 0.3802, 0.6877, 0.9628], ["O", 0.9706, 0.6705, 0.6755], ["O", 0.287, 0.5507, 0.7529], ["O", 0.2667, 0.2541, 0.9046], ["O", 0.3629, 0.6908, 0.6277], ["O", 0.8319, 0.6572, 0.6292], ["Nb", 0.4193, 0.2727, 0.7252], ["O", 0.6464, 0.2961, 0.86], ["O", 0.3062, 0.138, 0.9602], ["O", 0.1347, 0.005, 0.8689], ["O", 0.5542, 0.6922, 0.9183], ["O", 0.7835, 0.313, 0.6752], ["Nb", 0.0365, 0.858, 0.6574], ["O", 0.8396, 0.8347, 0.9205], ["O", 0.8136, 0.1485, 0.6291], ["O", 0.673, 0.3279, 0.9608], ["Nb", 0.3099, 0.1516, 0.875], ["O", 0.2008, 0.0865, 0.8046], ["Sn", 0.6786, 0.6629, 0.6526], ["O", 0.6803, 0.1677, 0.8066], ["Nb", 0.1189, 0.3653, 0.6684], ["O", 0.0345, 0.4657, 0.6719], ["O", 0.4759, 0.9797, 0.9608], ["O", 0.5624, 0.4495, 0.7323], ["Nb", 0.7501, 0.4523, 0.8849], ["O", 0.1431, 0.8234, 0.9599], ["Nb", 0.2782, 0.9687, 0.8037], ["Sn", 0.3275, 0.9892, 0.9365], ["O", 0.5048, 0.1638, 0.6706], ["O", 0.147, 0.9769, 0.6816], ["Nb", 0.9879, 0.7904, 0.9331], ["O", 0.0894, 0.5511, 0.7851], ["O", 0.6536, 0.3056, 0.6286], ["O", 0.5131, 0.1773, 0.7308], ["O", 0.6761, 0.4863, 0.6692], ["Nb", 0.665, 0.6149, 0.9312], ["Nb", 0.1596, 0.1735, 0.9365], ["Nb", 0.5698, 0.1238, 0.8377], ["O", 0.5139, 0.9837, 0.63], ["Nb", 0.0545, 0.6645, 0.7606], ["O", 0.6039, 0.4753, 0.9011], ["Nb", 0.8674, 0.5004, 0.6576], ["Sn", 0.473, 0.7967, 0.8324], ["O", 0.8282, 0.3571, 0.904], ["O", 0.745, 0.893, 0.7966], ["O", 0.5521, 0.5205, 0.9608], ["O", 0.1149, 0.8246, 0.7805], ["O", 0.3467, 0.7725, 0.6831], ["O", 0.6732, 0.6929, 0.7563]]}, "definitions": "The barrier for holes is the channel's valence edge less the insulator's, and that for electrons is the insulator's conduction edge less the channel's. By our own rule, the glass's valence edge passes over one filled level for every 20 anions, which in oxides usually puts it 0.2 to 0.7 eV under the highest, and with nitrogen can put it further. Its conduction edge passes over up to as many empty levels that are spread over fewer than ten atoms.", "run_times": ["r²SCAN and HSE06 on the channel's crystal (4 atoms): 11 s on 16 vCPUs (Intel Xeon).", "melt, quench and vibrations of the glass with PET-MAD, 6 runs (102 atoms): 1,233 to 1,827 s each on 4 vCPUs (AMD EPYC, Intel Xeon).", "r²SCAN relaxation of the glass in the DFT code, 6 runs (102 atoms): 348 to 1,288 s each on 16 vCPUs (Intel Xeon).", "levels of the glass in the DFT code, once with HSE06 and twice with dielectric-dependent PBE0, 6 runs (102 atoms): 369 to 899 s each on 16 vCPUs (Intel Xeon).", "melt and quench of the insulator on the channel with PET-MAD, 10 runs (279 atoms): 1,299 to 2,410 s each on 16 vCPUs (AMD EPYC).", "r²SCAN relaxation of the stack in the DFT code, 10 runs (369 atoms): 455 to 1,884 s each on 16 vCPUs (Intel Xeon)."]}